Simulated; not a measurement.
{"formula": "CaPdPt", "space_group": "Imma", "property": "Bader charges", "method": {"name": "r²SCAN, with Bader's analysis of the density", "program": "our DFT code", "known_error": "In our tests on over 100 crystals, our DFT code's and VASP's mean charges of an element differed by 0.01 e in the median, and by about 0.3 e at most, in perchlorates, where our DFT code's match a calculation with all the electrons."}, "notes": ["A Bader charge is not an oxidation state: in a salt it's usually smaller, and in an alloy it also counts how the atoms share the space.", "Our own script averages the atoms' charges, and gives any maximum of the density on a bond between two like atoms of a non-metal or metalloid to those atoms.", "Electrons between the atoms, as in an electride, count as an atom's unless the density has a maximum there.", "The values leave out spin–orbit coupling."], "structure": {"cell": {"a": 5.403, "b": 5.415, "c": 7.668}, "sites": [["Ca", "4e", 0, 0.25, 0.6235], ["Pd", "4a", 0, 0, 0], ["Pt", "4c", 0.25, 0.25, 0.25]], "relaxed_in": "r²SCAN", "starting_structure": "a calculated one from the Open Quantum Materials Database"}, "values": {"mean_charges_e": {"Ca": 1.4, "Pd": -0.52, "Pt": -0.88}, "mean_basin_volumes_Å3": {"Ca": 13.2, "Pd": 19.9, "Pt": 23.0}}, "ground_state": {"method": "r²SCAN", "program": "our DFT code", "energy_above_hull_meV_per_atom": 0, "magnetic_order": "none"}, "run_times": {"this_property": ["Our DFT code, r²SCAN single point with Bader charges (6 atoms, 9×9×9 k-mesh): 23 s on 4 vCPUs (AMD EPYC)."]}}